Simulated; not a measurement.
{"formula": "LiAl(CN2)2", "space_group": "Pbcn", "property": "phonon spectrum", "method": {"name": "harmonic phonons by finite displacements in r²SCAN", "program": "The DFT code for the forces and phonopy 4.13 for the interpolation, with our own scripts for the force constants and sums", "known_error": "In our tests of r²SCAN on insulators without moments, the highest optical frequency at Γ, without any longitudinal shift, was typically 1.3% from the measured one (91 crystals) and the entropy at 298 K 1.2% (62), with nine in ten within about 6 and 4%, but one soft polar mode was 30% too low."}, "notes": ["The force constants are from frozen waves at 8 distinct wavevectors, on a superlattice that is at least 10 Å across.", "The LO–TO splitting is from Born charges and ε∞ found by perturbation theory with r²SCAN.", "The sums over the modes are given whether or not the crystal survives to each temperature, and leave out anharmonicity and thermal expansion.", "An instability between the calculated wavevectors could be missed, as could a weak one to a uniform strain.", "The Debye temperature is that of a Debye spectrum with the same mean frequency, and can lie far from the usual one, which rests on the sound waves.", "The dispersion's lines are in the reciprocal axes of the conventional cell, and run from Γ up to the wave that doubles the primitive cell. A point with * is interpolated, which is least sure for the lowest branches, and can make a real mode imaginary. At ζ = 0 the longitudinal modes have their shift for that direction. Only the lowest and the highest modes are listed, and … stands for the rest.", "Wavevectors q are in the reciprocal axes of the conventional cell.", "The remaining notes are on the crystal's structure and ground state.", "The gap in r²SCAN is typically 20 to 30% too narrow, by our tests."], "values": {"has_imaginary_modes": false, "highest_frequency_cm-1": 2315, "optical_frequencies_at_gamma_cm-1": [81, 82, 154, 154, 195, 199, 209, 223, 235, 235, 241, 245, 247, 247, 252, 252, 255, 262, 262, 268, 270, 273, 274, 280, 281, 286, 291, 296, 297, 306, 310, 311, 317, 320, 323, 328, 336, 353, 353, 360, 360, 368, 394, 405, 408, 410, 412, 427, 429, 442, 443, 447, 447, 453, 463, 471, 471, 486, 495, 511, 531, 661, 662, 663, 663, 683, 686, 687, 690, 693, 696, 717, 718, 720, 722, 731, 732, 1351, 1352, 1362, 1362, 1364, 1371, 1374, 1387, 2094, 2096, 2108, 2130, 2133, 2137, 2174, 2315], "frequencies_at_zone_boundary_cm-1": {"q = (1/2, 0, 0)": [53, 53, 55, 55, 168, 168, 191, 191, 216, 216, 220, 220, 237, 237, 245, 245, 246, 246, 251, 251, 259, 259, 266, 266, 270, 270, 278, 278, 279, 279, 297, 297, 313, 313, 321, 321, 330, 330, 359, 359, 361, 361, 364, 364, 371, 371, 394, 394, 410, 410, 431, 431, 441, 441, 446, 446, 448, 448, 462, 462, 492, 492, 613, 613, 662, 662, 663, 663, 685, 685, 689, 689, 694, 694, 718, 718, 721, 721, 732, 732, 1352, 1352, 1362, 1362, 1372, 1372, 1377, 1377, 2115, 2115, 2117, 2117, 2122, 2122, 2313, 2313], "q = (0, 1/2, 0)": [89, 89, 108, 108, 147, 147, 181, 181, 192, 192, 207, 207, 237, 237, 237, 237, 248, 248, 260, 260, 263, 263, 268, 268, 290, 290, 290, 290, 298, 298, 300, 300, 309, 309, 318, 318, 339, 339, 358, 358, 362, 362, 374, 374, 386, 386, 386, 386, 424, 424, 427, 427, 434, 434, 444, 444, 462, 462, 465, 465, 477, 477, 514, 514, 672, 672, 672, 672, 681, 681, 700, 700, 704, 704, 705, 705, 727, 727, 736, 736, 1354, 1354, 1356, 1356, 1368, 1368, 1381, 1381, 2104, 2104, 2112, 2112, 2137, 2137, 2244, 2244], "q = (1/2, 1/2, 0)": [110, 110, 129, 129, 175, 175, 191, 191, 198, 198, 217, 217, 227, 227, 231, 231, 237, 237, 248, 248, 266, 266, 276, 276, 280, 280, 291, 291, 292, 292, 302, 302, 308, 308, 314, 314, 347, 347, 348, 348, 355, 355, 373, 373, 380, 380, 398, 398, 413, 413, 428, 428, 429, 429, 439, 439, 462, 462, 464, 464, 492, 492, 522, 522, 672, 672, 672, 672, 687, 687, 689, 689, 703, 703, 705, 705, 728, 728, 731, 731, 1350, 1350, 1363, 1363, 1372, 1372, 1375, 1375, 2107, 2107, 2110, 2110, 2194, 2194, 2226, 2226], "q = (0, 0, 1/2)": [115, 115, 131, 131, 154, 154, 177, 177, 215, 215, 215, 215, 230, 230, 246, 246, 254, 254, 255, 255, 260, 260, 262, 262, 274, 274, 278, 278, 283, 283, 286, 286, 295, 295, 310, 310, 314, 314, 322, 322, 354, 354, 357, 357, 388, 388, 402, 402, 431, 431, 437, 437, 441, 441, 447, 447, 456, 456, 462, 462, 516, 516, 523, 523, 666, 666, 667, 667, 677, 677, 681, 681, 717, 717, 721, 721, 722, 722, 742, 742, 1354, 1354, 1354, 1354, 1371, 1371, 1379, 1379, 2102, 2102, 2131, 2131, 2133, 2133, 2221, 2221], "q = (0, 1/2, 1/2)": [128, 128, 128, 128, 155, 155, 155, 155, 239, 239, 239, 239, 245, 245, 245, 245, 252, 252, 252, 252, 262, 262, 262, 262, 282, 282, 282, 282, 294, 294, 294, 294, 307, 307, 307, 307, 326, 326, 326, 326, 344, 344, 344, 344, 402, 402, 402, 402, 417, 417, 417, 417, 438, 438, 438, 438, 452, 452, 452, 452, 518, 518, 518, 518, 673, 673, 673, 673, 677, 677, 677, 677, 718, 718, 718, 718, 729, 729, 729, 729, 1354, 1354, 1354, 1354, 1376, 1376, 1376, 1376, 2113, 2113, 2113, 2113, 2181, 2181, 2181, 2181], "q = (1/2, 1/2, 1/2)": [134, 134, 134, 134, 192, 192, 192, 192, 212, 212, 212, 212, 245, 245, 245, 245, 250, 250, 250, 250, 268, 268, 268, 268, 276, 276, 276, 276, 285, 285, 285, 285, 307, 307, 307, 307, 332, 332, 332, 332, 375, 375, 375, 375, 384, 384, 384, 384, 418, 418, 418, 418, 442, 442, 442, 442, 460, 460, 460, 460, 497, 497, 497, 497, 674, 674, 674, 674, 676, 676, 676, 676, 720, 720, 720, 720, 724, 724, 724, 724, 1356, 1356, 1356, 1356, 1374, 1374, 1374, 1374, 2146, 2146, 2146, 2146, 2160, 2160, 2160, 2160], "q = (1/2, 0, 1/2)": [138, 138, 138, 138, 190, 190, 190, 190, 208, 208, 208, 208, 229, 229, 229, 229, 248, 248, 248, 248, 259, 259, 259, 259, 278, 278, 278, 278, 284, 284, 284, 284, 304, 304, 304, 304, 323, 323, 323, 323, 377, 377, 377, 377, 399, 399, 399, 399, 421, 421, 421, 421, 434, 434, 434, 434, 470, 470, 470, 470, 505, 505, 505, 505, 666, 666, 666, 666, 679, 679, 679, 679, 721, 721, 721, 721, 727, 727, 727, 727, 1356, 1356, 1356, 1356, 1374, 1374, 1374, 1374, 2118, 2118, 2118, 2118, 2190, 2190, 2190, 2190]}, "dispersion_cm-1": {"(ζ, 0, 0)": {"ζ = 0": [0, 0, 0, 81, 82, 154, 155, 195, 199, 209, 223, 235, 235, 241, 245, 247, 247, "…", 2130, 2133, 2137, 2311, 2315], "ζ = 1/4*": [27, 29, 73, 74, 124, 160, 163, 189, 210, 211, 222, 230, 230, 235, 239, "…", 2126, 2129, 2133, 2312, 2314], "ζ = 1/2": [53, 53, 55, 55, 168, 168, 191, 191, 216, 216, 220, 220, 237, 237, 245, 245, 246, 246, 251, 251, 259, 259, 266, 266, 270, 270, 278, 278, 279, 279, "…", 1377, 1377, 2115, 2115, 2117, 2117, 2122, 2122, 2313, 2313]}, "(0, ζ, 0)": {"ζ = 0": [0, 0, 0, 81, 82, 154, 155, 195, 199, 209, 223, 235, 235, 241, 245, 247, 247, "…", 2130, 2133, 2151, 2174, 2315], "ζ = 1/4*": [43, 60, 88, 101, 119, 129, 175, 189, 198, 201, 214, 226, 235, 238, 242, "…", 2112, 2127, 2163, 2188, 2294], "ζ = 1/2": [89, 89, 108, 108, 147, 147, 181, 181, 192, 192, 207, 207, 237, 237, 237, 237, 248, 248, 260, 260, 263, 263, 268, 268, 290, 290, 290, 290, 298, 298, "…", 1381, 1381, 2104, 2104, 2112, 2112, 2137, 2137, 2244, 2244]}, "(0, 0, ζ)": {"ζ = 0": [0, 0, 0, 81, 82, 154, 155, 195, 199, 209, 223, 235, 235, 241, 247, 247, 252, "…", 2130, 2133, 2137, 2174, 2315], "ζ = 1/4*": [53, 71, 108, 120, 145, 157, 164, 176, 193, 202, 220, 228, 236, 237, 242, "…", 2131, 2136, 2160, 2161, 2286], "ζ = 1/2": [115, 115, 131, 131, 154, 154, 177, 177, 215, 215, 215, 215, 230, 230, 246, 246, 254, 254, 255, 255, 260, 260, 262, 262, 274, 274, 278, 278, 283, 283, "…", 1379, 1379, 2102, 2102, 2131, 2131, 2133, 2133, 2221, 2221]}}, "density_of_states": {"bin_width_cm-1": 200, "percent_of_modes": [9, 40, 18, 17, 0, 0, 8, 0, 0, 0, 7, 2]}, "mean_frequency_cm-1": 620, "mean_frequency_by_element_cm-1": {"Li": 289, "Al": 373, "C": 897, "N": 627}, "debye_temperature_of_the_mean_frequency_K": 1190, "widest_gap_cm-1": 707, "branch_groups": [{"branches": 64, "range_cm-1": [0, 646], "kinetic_energy_percent": {"N": 49, "Li": 19, "Al": 18, "C": 14}}, {"branches": 16, "range_cm-1": [661, 751], "kinetic_energy_percent": {"C": 57, "N": 41}}, {"branches": 8, "range_cm-1": [1350, 1387], "kinetic_energy_percent": {"N": 99}}, {"branches": 8, "range_cm-1": [2094, 2315], "kinetic_energy_percent": {"C": 70, "N": 29}}], "zero_point_energy_meV_per_atom": 115.3, "vibrational_free_energy_meV_per_atom": {"50 K": 115, "100 K": 115, "200 K": 110, "298 K": 99, "600 K": 37, "1000 K": -94}, "vibrational_entropy_J_per_K_mol_atoms": {"50 K": 0.3, "100 K": 2.1, "200 K": 7.7, "298 K": 13.1, "600 K": 25.8, "1000 K": 36.8}, "isochoric_heat_capacity_J_per_K_mol_atoms": {"50 K": 1.0, "100 K": 4.7, "200 K": 11.7, "298 K": 15.5, "600 K": 20.3, "1000 K": 22.6}, "isochoric_specific_heat_at_298_K_J_per_g_K": 1.09, "mean_on_site_force_constant_N_per_m": {"Li": 36, "Al": 254, "C": 936, "N": 555}, "rms_displacement_along_one_axis_at_298_K_Å": {"Li": 0.13, "Al": 0.071, "C": 0.077, "N": 0.088}, "rms_displacement_along_one_axis_at_0_K_Å": {"Li": 0.094, "Al": 0.046, "C": 0.054, "N": 0.059}, "rms_displacement_by_axis_at_298_K_Å": {"Li": {"a": 0.126, "b": 0.13, "c": 0.133}, "Al": {"a": 0.063, "b": 0.078, "c": 0.072}, "C": {"a": 0.068, "b": 0.083, "c": 0.08}, "N": {"a": 0.07, "b": 0.098, "c": 0.094}}}, "structure": {"cell": {"a": 9.17, "b": 6.406, "c": 5.381}, "sites": [["Li", "4c", 0, 0.1177, 0.25], ["Al", "4c", 0, 0.6216, 0.25], ["C", "8d", 0.2464, 0.3697, 0.088], ["N", "8d", 0.1138, 0.3986, 0.0659], ["N", "8d", 0.1238, 0.1549, 0.6081]], "relaxed_in": "r²SCAN", "starting_structure": "a calculated one from the Materials Project"}, "ground_state": {"method": "r²SCAN", "program": "dft", "energy_above_hull_meV_per_atom": 0, "magnetic_order": "none"}, "notes_on_the_results": {"notes": ["The optical frequencies at Γ are without the shift of the longitudinal modes, which takes none above the highest.", "The zone's boundary is listed only where a wave doubles the cell. The softest mode there has 57% of its kinetic energy on N, 25% on Al and 11% on C, and moves the atoms mostly along b."]}, "run_times": {"this_property": ["r²SCAN single point (32 atoms, 32 k-points): 14 s on 4 vCPUs (AMD EPYC).", "r²SCAN single point, 111 runs: from 6 s (32 atoms, 32 k-points) to 17 s (64 atoms, 16 k-points) on 16 vCPUs (AMD EPYC), summing to 22 min.", "r²SCAN DFPT permittivity and Born charges with their ground state (32 atoms, 36 k-points, further k-points of its own for the field's response): 18 s on 16 vCPUs (AMD EPYC).", "phonopy, phonon spectrum and thermal properties from given force constants (32 atoms): 7 s on 4 vCPUs (AMD EPYC).", "phonopy, phonon density of states from given force constants (32 atoms): 3 s on 4 vCPUs (AMD EPYC).", "phonopy, phonon dispersion from given force constants (32 atoms): 2 s on 4 vCPUs (AMD EPYC).", "Together these used 6.0 vCPU-hours."]}}